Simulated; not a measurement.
{"formula": "MgMnSi4O10", "space_group": "P4/ncc", "property": "effective masses", "method": {"name": "r²SCAN+U without spin–orbit coupling or phonons, as the bare bands' conductivity masses, averaged over each edge's carriers at 300 K", "program": "The DFT code and BoltzTraP2 26.3.1"}, "notes": ["A carrier's mass is the harmonic mean over directions.", "The distance to the next band is the least at one k-point, among the states within 0.1 eV of the edge.", "The moments are held in their order, which a real crystal may have lost at 300 K. Another order, even of nearly the same energy, can halve or double a heavy mass.", "Values are capped at 50 mₑ. A heavier mass is only rough, and the interpolation's noise can make it far too light.", "These masses can depend strongly on the U, and with the same U two codes differed by a quarter in one of our tests. Real carriers in such a crystal may hop as small polarons, which are left out.", "The remaining notes are on the crystal's structure and ground state.", "In our tests on oxides of divalent Mn or Ni, the gap in r²SCAN with a U was mostly too narrow, by up to 1.8 eV.", "r²SCAN+U can choose the wrong magnetic order, or give one to a crystal that really has none."], "caution": "Some of these results are doubtful; see the notes after them.", "structure": {"origin_choice": 2, "cell": {"a": 7.298, "c": 14.723}, "sites": [["Mg", "4b", 0.75, 0.25, 0], ["Mn", "4c", 0.25, 0.25, 0.0575], ["Si", "16g", 0.0117, 0.5935, 0.1446], ["O", "8f", 0.5618, 0.4382, 0.25], ["O", "16g", 0.0051, 0.1879, 0.8749], ["O", "16g", 0.0249, 0.6642, 0.4254]], "relaxed_in": "r²SCAN+U (U = 1.7 eV on Mn)", "starting_structure": "a calculated one from the Materials Project"}, "values": {"electron_mass_mₑ": 0.66, "electron_masses_by_direction_mₑ": {"in the ab plane": 0.69, "along c": 0.6}, "electron_density_of_states_mass_mₑ": 0.64, "effective_density_of_conduction_states_at_300_K_per_cm3": 1.3e+19, "conduction_bottom_at": "Γ", "distance_to_the_next_conduction_band_of_its_spin_eV": 0.4, "hole_mass_mₑ": "over 50", "hole_masses_by_direction_mₑ": {"in the ab plane": "over 50", "along c": "over 50"}, "hole_density_of_states_mass_mₑ": 20, "effective_density_of_valence_states_at_300_K_per_cm3": 2.3e+21, "valence_top_at": "Γ", "distance_to_the_next_valence_band_of_its_spin_eV": 0.0}, "ground_state": {"method": "r²SCAN+U", "program": "dft", "energy_above_hull_meV_per_atom": 70, "magnetic_order": "antiferromagnetic", "kind_of_order_is_decided_in_this_method": false}, "notes_on_the_results": {"notes": ["Holes, whose edge lies at Γ: 57 mₑ in the ab plane and 22000 along c, with a harmonic mean of 85. Their density-of-states mass, with all bands and valleys, is 20.4 mₑ. Two bands of one spin meet at the edge, to within 5 meV.", "The remaining notes are on the crystal's structure and ground state.", "The magnetic order is undecided, since the lowest states are too close to rank with confidence.", "The gap depends on the order: in r²SCAN+U and on the same k-points, another state, with a net moment of 2.5 μB per formula unit, has a gap that is 0.07 eV narrower."], "on_the_method": {"known_error": "We have no test on magnets or on bands as narrow as its holes', whose masses depend strongly on the functional and the U, and whose real carriers often hop as small polarons."}}, "run_times": {"this_property": ["r²SCAN+U single point with band energies, 6 runs (64 atoms, 75 k-points, spin-polarised): from 44 s (bands at 15 k-points) to 23 min (bands at 320 k-points) on 16 vCPUs, summing to 45 min.", "BoltzTraP2, band interpolation and Boltzmann transport (64 atoms, 8 bands, 130 irreducible k-points): 4 s on 4 vCPUs (AMD EPYC).", "Together these used 12 vCPU-hours."]}}